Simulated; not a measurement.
{"material": "NbAl₃ on β-Ga₂O₃(001)", "family": "contacts to zinc oxide and gallium oxide", "design": {"semiconductor": "beta-Ga2O3", "face": "(001)", "contact": "NbAl3"}, "name": "NbAl₃ on β-Ga₂O₃(001)", "semiconductor": "beta-Ga2O3", "semiconductor_face": "(001)", "contact": "NbAl3", "contact_structure": "D0₂₂", "contact_space_group": "I4/mmm", "spin": "none, so any magnetic order is left out", "terminating_element": null, "segregated_element": null, "method": "Periodic cells of alternating semiconductor and contact, each with two interfaces and its own orientation of the contact, which takes the strain. The learned potential PET-MAD chose each cell's endings and arrangement. The DFT code then relaxed all but the semiconductor's middle in r²SCAN (PAW, 480 eV). A barrier joins r²SCAN's Fermi level to the bulk's HSE06 band edges through the electrostatic potential in that middle. It and the interface energy are means of the cell's two interfaces. The interface energy is against the bulk semiconductor and the strained contact, whose strain energy is the learned potential's, at the chemical potentials given, which are in the middle of any range that is left free, and against the pure element for any added atoms. That with no reservoir has each cell at the potentials that favour it least, of those that the two crystals allow. A relaxation has settled once its forces are under 0.12 eV/Å and the next step promises under 0.03 eV, or once they are under 0.35 eV/Å and two steps have gained under 0.03 eV.", "check_against_measurements": {"summary": "This method failed its comparison with measurements on such contacts. Against published electron barriers of 28 contacts on ZnO and β-Ga₂O₃, it was 0.57 eV off (root mean square), and 0.28 eV too low on average. The difference between two contacts was 0.75 eV off, which is worse than the 0.25 eV of predicting none, as it makes barriers vary with the metal far more than measured ones do. Compounds and interface energies are unchecked. That comparison came before the search was made to favour stoichiometric faces, and a rerun of most of its cases was still worse than predicting none. The calculated gaps of ZnO and β-Ga₂O₃ are only 2.50 and 4.19 eV, against a measured 3.35 (as quoted in Allen's thesis, University of Canterbury, 2008) and 4.88 (as quoted by Mock et al., Physical Review B 96, 245205, 2017), so hole barriers are probably too low. So these values are this method's, and aren't known to be a real contact's.", "properties": {}}, "notes": ["every interface is clean and at 0 K; the search lets the outer 3 to 4 Å of each crystal mix, which for a reactive metal can take up most or all of the contact, as that may be only 11 Å thick", "the search is short and can miss the lowest arrangement, and the barriers have no image lowering or band bending", "the k-mesh is shifted to leave out the zone's centre, so states at a band's very edge aren't sampled; a negative barrier means that the Fermi level lies in the band, and its size is rough", "in choosing the cells, any more or less O than a stoichiometric face has was priced at whichever end of the semiconductor's range of chemical potentials favours it least"], "caution": "Some of these results are doubtful; see the notes after them.", "electron_barrier_eV": -0.14, "hole_barrier_eV": 4.32, "hse06_band_gap_eV": 4.19, "interface_energy_J_per_m2": -1.97, "interface_energy_with_no_reservoir_J_per_m2": 0.67, "values_are": "means over the cells", "cells_without_a_result": 0, "barrier_standard_error_eV": 0.14, "barrier_standard_error_is": "from the 0.27 eV by which such a contact's cells usually scatter", "chemical_potentials_against_the_elements_eV": {"Ga": -2.61, "O": -1.74, "Nb": -0.96, "Al": -0.32}, "cells": [{"contact_face": "(101)", "contact_strains_percent": [6.6, -3.0], "area_angstrom2": 55.9, "formula": "Al37Ga47Nb9O80", "electron_barrier_eV": -0.19, "hole_barrier_eV": 4.38, "interface_energy_J_per_m2": -2.28, "k_mesh": [4, 4, 1], "largest_force_eV_per_angstrom": 0.107, "relaxation_settled": true, "thickest_mixed_layer_angstrom": 1.7, "contact_atoms": 46, "contact_atoms_over_3.6_angstrom_from_the_semiconductors": 21, "structure_from_the_learned_potential": {"lattice_angstrom": [[4.557, 6.128, 0.0], [-4.557, 6.128, 0.0], [1.829, 3.539, 36.895]], "species": ["Nb", "Nb", "Nb", "Al", "Al", "Al", "Al", "O", "Al", "Al", "Al", "O", "Al", "Al", "O", "O", "O", "O", "O", "O", "Ga", "Ga", "Ga", "O", "O", "O", "Ga", "Ga", "Ga", "O", "O", "O", "O", "O", "O", "Ga", "Ga", "Ga", "O", "O", "O", "Ga", "Ga", "Ga", "O", "O", "O", "O", "O", "O", "Ga", "Ga", "Ga", "O", "O", "O", "Ga", "Ga", "Ga", "O", "O", "O", "O", "O", "O", "Ga", "Ga", "Ga", "O", "O", "O", "Ga", "Ga", "Ga", "O", "O", "O", "O", "O", "O", "Ga", "Ga", "Ga", "O", "O", "O", "Ga", "Ga", "Ga", "O", "O", "O", "O", "O", "O", "Ga", "Ga", "Ga", "O", "O", "O", "Ga", "Ga", "Ga", "O", "O", "O", "O", "O", "O", "Ga", "Ga", "Ga", "O", "O", "O", "Ga", "Ga", "Ga", "O", "O", "O", "O", "O", "O", "Ga", "Ga", "Ga", "O", "Ga", "O", "Ga", "Al", "O", "O", "O", "O", "O", "O", "O", "Al", "Al", "Al", "Al", "Al", "Al", "Al", "Al", "Al", "Nb", "Nb", "Nb", "Al", "Al", "Al", "Al", "Al", "Al", "Al", "Al", "Al", "Nb", "Nb", "Nb", "Al", "Al", "Al", "Al", "Al", "Al", "Al", "Al", "Al"], "cartesian_positions_angstrom": [[0.404, 9.482, -15.202], [0.414, 5.259, -14.987], [0.289, 1.185, -14.888], [-2.283, 5.336, -14.49], [2.194, 7.344, -14.318], [-2.21, 9.304, -14.132], [-0.449, 7.332, -13.534], [1.04, 8.281, -13.179], [-0.243, 3.276, -13.065], [3.7, 5.561, -12.708], [1.399, 9.921, -12.656], [-1.72, 8.166, -12.624], [-3.062, 7.028, -12.435], [0.971, 5.53, -12.122], [-1.604, 3.628, -11.87], [1.0, 3.79, -11.743], [0.019, 10.424, -11.69], [2.55, 6.064, -11.376], [-0.011, 6.25, -10.789], [-3.07, 6.43, -10.749], [-0.095, 9.498, -10.096], [-1.583, 3.282, -10.06], [1.428, 3.266, -10.045], [1.417, 8.457, -9.956], [-0.103, 2.244, -9.85], [-1.565, 8.486, -9.839], [-1.492, 6.557, -9.603], [1.447, 6.577, -9.537], [0.12, 0.457, -9.364], [-1.56, 4.7, -8.894], [-0.036, 10.866, -8.853], [1.503, 4.691, -8.868], [3.002, 6.748, -8.247], [-0.022, 6.738, -8.155], [-3.002, 6.743, -8.088], [3.023, 4.852, -7.409], [-0.001, 4.861, -7.415], [-3.027, 4.85, -7.377], [1.513, 9.056, -7.205], [-0.002, 2.929, -7.189], [-1.517, 9.077, -7.151], [3.03, 8.072, -6.825], [-0.007, 8.069, -6.809], [-3.031, 8.1, -6.773], [-1.508, 5.191, -6.282], [-0.009, 11.348, -6.286], [1.516, 5.219, -6.286], [3.037, 7.607, -5.074], [0.0, 7.607, -5.058], [-3.039, 7.599, -5.043], [-1.519, 4.751, -4.484], [0.0, 10.878, -4.484], [1.519, 4.751, -4.484], [-1.519, 9.885, -4.196], [0.0, 3.757, -4.196], [1.519, 9.885, -4.196], [-1.519, 7.976, -3.866], [0.0, 1.848, -3.866], [1.519, 7.976, -3.866], [-1.519, 6.085, -3.178], [0.0, 12.213, -3.178], [1.519, 6.085, -3.178], [3.038, 8.141, -2.462], [0.0, 8.141, -2.462], [-3.038, 8.141, -2.462], [3.038, 6.251, -1.775], [0.0, 6.251, -1.775], [-3.038, 6.251, -1.775], [3.038, 4.341, -1.445], [0.0, 4.341, -1.445], [-3.038, 4.341, -1.445], [-1.519, 3.348, -1.156], [0.0, 9.476, -1.156], [1.519, 3.348, -1.156], [-1.519, 6.604, -0.616], [0.0, 0.476, -0.616], [1.519, 6.604, -0.616], [-1.519, 2.88, 0.616], [0.0, 9.008, 0.616], [1.519, 2.88, 0.616], [-1.519, 6.136, 1.156], [0.0, 0.008, 1.156], [1.519, 6.136, 1.156], [3.038, 5.143, 1.445], [0.0, 5.143, 1.445], [-3.038, 5.143, 1.445], [-1.519, 9.361, 1.775], [0.0, 3.233, 1.775], [1.519, 9.361, 1.775], [-1.519, 7.471, 2.462], [0.0, 1.343, 2.462], [1.519, 7.471, 2.462], [-1.519, 3.399, 3.178], [0.0, 9.527, 3.178], [1.519, 3.399, 3.178], [3.038, 7.636, 3.866], [0.0, 7.636, 3.866], [-3.038, 7.636, 3.866], [3.038, 5.727, 4.196], [0.0, 5.727, 4.196], [-3.038, 5.727, 4.196], [-1.519, 4.734, 4.484], [0.0, 10.861, 4.484], [1.519, 4.734, 4.484], [-1.51, 7.994, 5.064], [-0.004, 1.907, 5.036], [1.513, 7.971, 5.083], [-1.511, 4.294, 6.297], [0.008, 10.361, 6.25], [1.507, 4.308, 6.302], [-0.002, 1.448, 6.781], [1.511, 7.494, 6.835], [-1.512, 7.536, 6.818], [-3.048, 6.549, 7.086], [3.059, 6.541, 7.163], [-0.014, 6.554, 7.344], [-3.047, 4.643, 7.361], [3.057, 4.617, 7.369], [-0.004, 4.611, 7.456], [-0.039, 2.746, 8.146], [-1.47, 8.886, 8.139], [1.491, 8.855, 8.175], [0.017, 10.966, 8.758], [-1.564, 4.763, 8.926], [1.506, 4.795, 8.94], [0.069, 9.143, 9.498], [-1.577, 2.893, 9.584], [1.562, 2.966, 9.573], [-3.009, 7.215, 9.659], [-0.036, 0.21, 9.823], [2.873, 7.107, 9.862], [-1.635, 6.115, 10.133], [1.593, 5.976, 10.256], [0.065, 6.81, 10.567], [-0.028, 3.076, 10.744], [-1.353, 9.264, 10.715], [1.458, 9.272, 10.855], [0.083, 11.784, 11.518], [1.966, 5.132, 11.766], [-1.95, 6.296, 11.969], [-0.972, 10.446, 12.036], [-0.389, 7.013, 12.425], [-0.365, 2.785, 12.474], [1.565, 9.079, 12.737], [-3.497, 6.368, 12.894], [1.225, 4.856, 13.386], [-1.378, 4.683, 14.119], [3.171, 6.939, 14.148], [-1.321, 8.901, 14.232], [0.508, 10.846, 14.92], [0.592, 2.655, 14.94], [0.53, 6.92, 14.906], [-2.112, 6.768, 15.733], [2.451, 4.819, 15.819], [2.479, 8.867, 15.834], [-0.148, 8.875, 16.699], [-0.163, 0.671, 16.662], [-0.166, 4.764, 16.645], [1.733, 2.722, 17.494], [1.724, 6.827, 17.56], [-2.828, 4.775, 17.515], [-0.917, 2.716, 18.398], [-0.91, 6.804, 18.37], [-0.919, 10.922, 18.398], [-3.556, 6.846, 19.214], [0.991, 4.755, 19.265], [1.001, 8.85, 19.297], [-1.711, 8.904, 20.045], [2.908, 6.782, 20.168], [-1.652, 4.751, 20.097], [0.296, 2.669, 21.038], [0.311, 6.778, 20.995], [0.263, 10.968, 20.925]]}, "structure_relaxed_in_r2scan": {"lattice_angstrom": [[4.557, 6.128, 0.0], [-4.557, 6.128, 0.0], [1.868, 3.428, 36.831]], "species": ["Nb", "Nb", "Nb", "Al", "Al", "Al", "Al", "O", "Al", "Al", "Al", "O", "Al", "Al", "O", "O", "O", "O", "O", "O", "Ga", "Ga", "Ga", "O", "O", "O", "Ga", "Ga", "Ga", "O", "O", "O", "O", "O", "O", "Ga", "Ga", "Ga", "O", "O", "O", "Ga", "Ga", "Ga", "O", "O", "O", "O", "O", "O", "Ga", "Ga", "Ga", "O", "O", "O", "Ga", "Ga", "Ga", "O", "O", "O", "O", "O", "O", "Ga", "Ga", "Ga", "O", "O", "O", "Ga", "Ga", "Ga", "O", "O", "O", "O", "O", "O", "Ga", "Ga", "Ga", "O", "O", "O", "Ga", "Ga", "Ga", "O", "O", "O", "O", "O", "O", "Ga", "Ga", "Ga", "O", "O", "O", "Ga", "Ga", "Ga", "O", "O", "O", "O", "O", "O", "Ga", "Ga", "Ga", "O", "O", "O", "Ga", "Ga", "Ga", "O", "O", "O", "O", "O", "O", "Ga", "Ga", "Ga", "O", "Ga", "O", "Ga", "Al", "O", "O", "O", "O", "O", "O", "O", "Al", "Al", "Al", "Al", "Al", "Al", "Al", "Al", "Al", "Nb", "Nb", "Nb", "Al", "Al", "Al", "Al", "Al", "Al", "Al", "Al", "Al", "Nb", "Nb", "Nb", "Al", "Al", "Al", "Al", "Al", "Al", "Al", "Al", "Al"], "cartesian_positions_angstrom": [[0.338, 9.622, -15.184], [0.386, 5.29, -14.954], [0.254, 1.263, -14.839], [-2.31, 5.416, -14.471], [2.176, 7.386, -14.279], [-2.215, 9.395, -14.048], [-0.485, 7.373, -13.526], [1.008, 8.31, -13.178], [-0.288, 3.275, -13.042], [3.673, 5.485, -12.8], [1.372, 9.972, -12.687], [-1.719, 8.204, -12.559], [-3.094, 7.086, -12.447], [0.955, 5.532, -12.145], [-1.651, 3.607, -11.864], [0.925, 3.8, -11.695], [0.052, 10.458, -11.633], [2.538, 6.022, -11.367], [-0.005, 6.254, -10.773], [-3.061, 6.479, -10.737], [-0.08, 9.489, -10.096], [-1.581, 3.28, -10.071], [1.43, 3.259, -10.04], [1.428, 8.45, -9.89], [-0.105, 2.25, -9.784], [-1.558, 8.501, -9.774], [-1.477, 6.565, -9.622], [1.491, 6.554, -9.599], [0.136, 0.445, -9.376], [-1.558, 4.698, -8.878], [-0.016, 10.853, -8.818], [1.511, 4.682, -8.84], [3.013, 6.732, -8.226], [-0.015, 6.731, -8.145], [-3.009, 6.741, -8.066], [3.027, 4.854, -7.414], [0.001, 4.874, -7.426], [-3.025, 4.852, -7.383], [1.518, 9.061, -7.142], [-0.001, 2.944, -7.127], [-1.511, 9.083, -7.084], [3.036, 8.063, -6.833], [-0.001, 8.059, -6.819], [-3.031, 8.1, -6.775], [-1.508, 5.196, -6.267], [-0.006, 11.351, -6.265], [1.519, 5.223, -6.269], [3.039, 7.623, -5.052], [0.001, 7.62, -5.039], [-3.038, 7.614, -5.021], [-1.519, 4.751, -4.484], [0.0, 10.878, -4.484], [1.519, 4.751, -4.484], [-1.519, 9.885, -4.196], [0.0, 3.757, -4.196], [1.519, 9.885, -4.196], [-1.519, 7.976, -3.866], [0.0, 1.848, -3.866], [1.519, 7.976, -3.866], [-1.519, 6.085, -3.178], [0.0, 12.213, -3.178], [1.519, 6.085, -3.178], [3.038, 8.141, -2.462], [0.0, 8.141, -2.462], [-3.038, 8.141, -2.462], [3.038, 6.251, -1.775], [0.0, 6.251, -1.775], [-3.038, 6.251, -1.775], [3.038, 4.341, -1.445], [0.0, 4.341, -1.445], [-3.038, 4.341, -1.445], [-1.519, 3.348, -1.156], [0.0, 9.476, -1.156], [1.519, 3.348, -1.156], [-1.519, 6.604, -0.616], [0.0, 0.476, -0.616], [1.519, 6.604, -0.616], [-1.519, 2.88, 0.616], [0.0, 9.008, 0.616], [1.519, 2.88, 0.616], [-1.519, 6.136, 1.156], [0.0, 0.008, 1.156], [1.519, 6.136, 1.156], [3.038, 5.143, 1.445], [0.0, 5.143, 1.445], [-3.038, 5.143, 1.445], [-1.519, 9.361, 1.775], [0.0, 3.233, 1.775], [1.519, 9.361, 1.775], [-1.519, 7.471, 2.462], [0.0, 1.343, 2.462], [1.519, 7.471, 2.462], [-1.519, 3.399, 3.178], [0.0, 9.527, 3.178], [1.519, 3.399, 3.178], [3.038, 7.636, 3.866], [0.0, 7.636, 3.866], [-3.038, 7.636, 3.866], [3.038, 5.727, 4.196], [0.0, 5.727, 4.196], [-3.038, 5.727, 4.196], [-1.519, 4.734, 4.484], [0.0, 10.861, 4.484], [1.519, 4.734, 4.484], [-1.509, 7.98, 5.048], [-0.003, 1.894, 5.014], [1.513, 7.962, 5.059], [-1.506, 4.302, 6.28], [0.005, 10.365, 6.235], [1.508, 4.306, 6.29], [-0.003, 1.45, 6.781], [1.512, 7.506, 6.837], [-1.514, 7.542, 6.83], [-3.047, 6.546, 7.027], [3.054, 6.537, 7.101], [-0.01, 6.55, 7.302], [-3.042, 4.64, 7.363], [3.054, 4.62, 7.38], [-0.001, 4.602, 7.472], [-0.054, 2.749, 8.118], [-1.454, 8.895, 8.134], [1.491, 8.871, 8.139], [0.019, 10.992, 8.729], [-1.56, 4.772, 8.905], [1.522, 4.787, 8.938], [0.069, 9.185, 9.498], [-1.572, 2.887, 9.589], [1.594, 2.97, 9.642], [-2.987, 7.217, 9.598], [-0.02, 0.232, 9.824], [2.873, 7.093, 9.81], [-1.639, 6.107, 10.152], [1.607, 5.968, 10.278], [0.066, 6.759, 10.59], [-0.011, 3.042, 10.727], [-1.331, 9.303, 10.734], [1.464, 9.272, 10.787], [0.095, 11.798, 11.492], [1.982, 5.132, 11.789], [-1.995, 6.361, 11.952], [-0.946, 10.488, 12.103], [-0.388, 6.932, 12.458], [-0.406, 2.78, 12.476], [1.592, 9.05, 12.709], [-3.518, 6.371, 12.915], [1.198, 4.827, 13.401], [-1.4, 4.67, 14.086], [3.14, 6.917, 14.122], [-1.38, 8.844, 14.256], [0.467, 10.788, 14.855], [0.585, 2.62, 14.937], [0.505, 6.925, 14.892], [-2.126, 6.73, 15.71], [2.442, 4.781, 15.801], [2.47, 8.845, 15.789], [-0.131, 8.858, 16.69], [-0.16, 0.633, 16.631], [-0.185, 4.743, 16.602], [1.725, 2.706, 17.453], [1.722, 6.807, 17.517], [-2.822, 4.737, 17.509], [-0.922, 2.701, 18.35], [-0.904, 6.778, 18.326], [-0.923, 10.899, 18.355], [-3.544, 6.812, 19.18], [0.98, 4.734, 19.219], [1.002, 8.814, 19.271], [-1.714, 8.89, 20.004], [2.909, 6.745, 20.137], [-1.663, 4.731, 20.101], [0.276, 2.643, 20.971], [0.302, 6.739, 20.965], [0.268, 10.958, 20.881]]}}, {"contact_face": "(101)", "contact_strains_percent": [4.6, -1.2], "area_angstrom2": 74.5, "formula": "Al48Ga63Nb12O106", "electron_barrier_eV": -0.22, "hole_barrier_eV": 4.41, "interface_energy_J_per_m2": -1.93, "rough_electron_barriers_at_the_semiconductors_upper_and_lower_faces_from_the_field_in_its_middle_eV": [-0.15, -0.3], "k_mesh": [4, 4, 1], "largest_force_eV_per_angstrom": 0.055, "relaxation_settled": true, "thickest_mixed_layer_angstrom": 1.6, "contact_atoms": 60, "contact_atoms_over_3.6_angstrom_from_the_semiconductors": 32, "structure_from_the_learned_potential": {"lattice_angstrom": [[4.557, 6.128, 0.0], [-7.596, 6.128, 0.0], [1.998, -1.5, 37.231]], "species": ["Nb", "Nb", "Nb", "Nb", "Al", "Al", "Al", "Al", "Al", "Al", "Al", "Al", "Al", "Al", "Al", "O", "O", "O", "O", "O", "O", "O", "O", "O", "Al", "Ga", "O", "O", "Ga", "Ga", "O", "Ga", "Ga", "Ga", "Ga", "O", "O", "O", "O", "O", "O", "O", "O", "Ga", "Ga", "Ga", "Ga", "O", "O", "O", "O", "Ga", "Ga", "Ga", "Ga", "O", "O", "O", "O", "O", "O", "O", "O", "Ga", "Ga", "Ga", "Ga", "O", "O", "O", "O", "Ga", "Ga", "Ga", "Ga", "O", "O", "O", "O", "O", "O", "O", "O", "Ga", "Ga", "Ga", "Ga", "O", "O", "O", "O", "Ga", "Ga", "Ga", "Ga", "O", "O", "O", "O", "O", "O", "O", "O", "Ga", "Ga", "Ga", "Ga", "O", "O", "O", "O", "Ga", "Ga", "Ga", "Ga", "O", "O", "O", "O", "O", "O", "O", "O", "Ga", "Ga", "Ga", "Ga", "O", "O", "O", "O", "Ga", "Ga", "Ga", "Ga", "O", "O", "O", "O", "O", "O", "O", "O", "Ga", "Ga", "Ga", "Ga", "O", "O", "O", "O", "Ga", "Ga", "Ga", "Ga", "O", "O", "O", "O", "O", "O", "O", "O", "Ga", "Ga", "Ga", "Ga", "O", "O", "O", "O", "Ga", "Ga", "Ga", "Ga", "O", "O", "O", "O", "O", "O", "Al", "O", "O", "Al", "O", "Al", "Al", "Al", "O", "Al", "Al", "Al", "Al", "Al", "Al", "Al", "Nb", "Nb", "Nb", "Nb", "Al", "Al", "Al", "Al", "Al", "Al", "Al", "Al", "Al", "Al", "Al", "Al", "Nb", "Nb", "Nb", "Nb", "Al", "Al", "Al", "Al", "Al", "Al", "Al", "Al", "Al", "Al", "Al", "Al"], "cartesian_positions_angstrom": [[-0.508, 9.899, -14.863], [2.136, 5.352, -14.875], [-2.746, 6.778, -14.826], [-0.131, 2.247, -14.799], [-0.549, 5.083, -14.205], [-5.442, 6.648, -14.057], [1.7, 8.085, -14.066], [-3.034, 9.547, -13.744], [1.958, 3.205, -13.345], [-0.785, 7.634, -13.283], [3.647, 6.443, -12.93], [-0.395, 2.976, -12.277], [-2.917, 5.268, -12.216], [-5.956, 5.013, -12.105], [1.292, 5.715, -12.036], [-2.797, 10.046, -11.847], [-4.401, 4.233, -11.711], [1.26, 3.849, -11.698], [-1.656, 4.032, -11.636], [2.952, 6.203, -11.142], [-6.087, 6.182, -10.748], [0.167, 6.222, -10.704], [-2.964, 6.229, -10.698], [-0.105, 2.277, -10.229], [-3.032, 9.393, -10.211], [-0.0, 9.461, -10.092], [-4.506, 8.44, -10.033], [-1.534, 8.472, -9.983], [1.52, 3.216, -9.938], [-1.614, 3.361, -9.891], [1.489, 8.434, -9.871], [-0.039, 0.313, -9.658], [-1.475, 6.574, -9.571], [-4.524, 6.531, -9.581], [1.465, 6.596, -9.368], [-3.123, 10.723, -8.999], [-4.551, 4.68, -8.814], [1.529, 4.654, -8.813], [-1.471, 4.738, -8.755], [3.058, 6.737, -8.256], [-6.124, 6.74, -8.218], [-3.036, 6.754, -8.149], [-0.012, 6.763, -8.098], [-1.509, 10.988, -7.439], [3.048, 4.784, -7.437], [-3.043, 4.904, -7.374], [-0.002, 4.855, -7.347], [-0.0, 2.896, -7.285], [-4.581, 9.01, -7.213], [-3.013, 2.947, -7.179], [-1.527, 9.078, -7.191], [-6.091, 8.016, -6.821], [-3.036, 8.071, -6.815], [-1.512, 1.925, -6.819], [-0.001, 8.128, -6.784], [-3.046, 11.312, -6.324], [-4.573, 5.23, -6.272], [1.543, 5.2, -6.286], [-1.516, 5.224, -6.252], [0.003, 7.617, -5.052], [-1.512, 1.472, -5.072], [-3.038, 7.62, -5.058], [-6.089, 7.606, -5.062], [-3.038, 10.878, -4.484], [-4.557, 4.751, -4.484], [1.519, 4.751, -4.484], [-1.519, 4.751, -4.484], [0.0, 3.757, -4.196], [-4.557, 9.885, -4.196], [-3.038, 3.757, -4.196], [-1.519, 9.885, -4.196], [0.0, 1.848, -3.866], [-4.557, 7.976, -3.866], [1.519, 7.976, -3.866], [-1.519, 7.976, -3.866], [-3.038, 12.213, -3.178], [-4.557, 6.085, -3.178], [1.519, 6.085, -3.178], [-1.519, 6.085, -3.178], [0.0, 8.141, -2.462], [-1.519, 2.013, -2.462], [-3.038, 8.141, -2.462], [-6.076, 8.141, -2.462], [0.0, 6.251, -1.775], [3.038, 6.251, -1.775], [-3.038, 6.251, -1.775], [-6.076, 6.251, -1.775], [0.0, 4.341, -1.445], [3.038, 4.341, -1.445], [-3.038, 4.341, -1.445], [-1.519, 10.469, -1.445], [0.0, 9.476, -1.156], [-1.519, 3.348, -1.156], [-3.038, 9.476, -1.156], [1.519, 3.348, -1.156], [0.0, 0.476, -0.616], [-4.557, 6.604, -0.616], [1.519, 6.604, -0.616], [-1.519, 6.604, -0.616], [0.0, 9.008, 0.616], [-1.519, 2.88, 0.616], [-3.038, 9.008, 0.616], [1.519, 2.88, 0.616], [0.0, 0.008, 1.156], [-4.557, 6.136, 1.156], [1.519, 6.136, 1.156], [-1.519, 6.136, 1.156], [0.0, 5.143, 1.445], [3.038, 5.143, 1.445], [-3.038, 5.143, 1.445], [-6.076, 5.143, 1.445], [0.0, 3.233, 1.775], [-4.557, 9.361, 1.775], [-3.038, 3.233, 1.775], [-1.519, 9.361, 1.775], [0.0, 1.343, 2.462], [-4.557, 7.471, 2.462], [1.519, 7.471, 2.462], [-1.519, 7.471, 2.462], [0.0, 9.527, 3.178], [-1.519, 3.399, 3.178], [-3.038, 9.527, 3.178], [1.519, 3.399, 3.178], [0.0, 7.636, 3.866], [-1.519, 1.509, 3.866], [-3.038, 7.636, 3.866], [-6.076, 7.636, 3.866], [0.0, 5.727, 4.196], [3.038, 5.727, 4.196], [-3.038, 5.727, 4.196], [-6.076, 5.727, 4.196], [-4.557, 4.734, 4.484], [-1.519, 4.734, 4.484], [-3.038, 10.861, 4.484], [1.519, 4.734, 4.484], [-0.001, 1.86, 5.066], [-4.555, 7.998, 5.015], [1.524, 8.015, 5.055], [-1.52, 8.021, 5.065], [-4.552, 4.312, 6.308], [-1.508, 4.302, 6.3], [-3.026, 10.422, 6.293], [1.478, 4.268, 6.258], [-4.556, 7.456, 6.723], [-0.01, 1.389, 6.817], [-1.491, 7.556, 6.815], [1.538, 7.568, 6.812], [0.019, 6.592, 7.186], [3.028, 6.54, 7.192], [-6.082, 6.557, 7.207], [-3.008, 6.571, 7.202], [2.993, 4.618, 7.353], [-3.011, 4.648, 7.437], [-1.513, 10.79, 7.443], [0.0, 4.668, 7.431], [-4.591, 8.832, 7.964], [-2.987, 2.77, 8.156], [-0.023, 2.697, 8.188], [-1.472, 8.868, 8.247], [1.484, 4.769, 8.794], [-2.968, 10.871, 8.88], [-4.516, 4.85, 8.885], [-1.418, 4.829, 8.916], [-3.175, 8.96, 9.234], [1.389, 2.835, 9.515], [0.107, 9.109, 9.554], [-1.483, 2.891, 9.604], [-2.929, 7.206, 9.951], [0.129, 7.226, 9.962], [3.094, 7.08, 10.025], [-6.094, 7.049, 10.116], [1.575, 6.086, 10.089], [-1.382, 6.2, 10.146], [-4.483, 6.202, 10.159], [-3.033, 12.119, 10.26], [-4.622, 9.337, 10.377], [-2.918, 3.426, 10.69], [-0.04, 3.066, 10.87], [-0.806, 9.743, 11.316], [1.578, 5.219, 11.741], [-3.215, 11.218, 11.908], [-4.601, 9.977, 11.976], [-4.044, 5.88, 12.004], [-1.243, 6.133, 12.052], [-3.776, 3.924, 12.135], [-3.142, 8.744, 12.428], [0.074, 2.731, 12.615], [-1.962, 10.04, 12.669], [-2.674, 7.055, 12.804], [1.856, 2.776, 12.849], [0.34, 5.714, 12.963], [1.973, 8.067, 13.73], [-4.942, 6.167, 13.744], [4.231, 6.141, 14.521], [2.054, 2.936, 14.641], [-2.888, 4.494, 14.659], [-0.666, 7.745, 14.704], [-0.65, 2.735, 15.368], [-1.059, 10.401, 15.408], [1.581, 5.901, 15.42], [-3.281, 7.255, 15.506], [1.188, 8.624, 16.343], [-3.736, 10.167, 16.165], [-1.081, 5.57, 16.236], [-6.043, 7.051, 16.251], [-1.584, 8.418, 17.199], [1.073, 3.822, 17.116], [-3.862, 5.282, 17.189], [3.39, 6.852, 17.143], [0.648, 6.579, 18.011], [-4.292, 8.117, 17.999], [-1.613, 3.549, 18.004], [-2.022, 11.181, 17.981], [2.876, 4.805, 18.858], [-2.056, 6.329, 18.903], [0.601, 1.754, 18.88], [0.235, 9.393, 18.935], [2.447, 7.661, 19.758], [-2.475, 9.193, 19.774], [0.154, 4.54, 19.783], [-4.769, 6.052, 19.794], [-0.261, 7.341, 20.66], [-5.179, 8.864, 20.589], [-2.548, 4.299, 20.673], [-2.908, 11.956, 20.61], [1.934, 5.617, 21.385], [-2.938, 7.132, 21.44], [-0.388, 2.514, 21.532], [-0.75, 10.116, 21.619]]}, "structure_relaxed_in_r2scan": {"lattice_angstrom": [[4.557, 6.128, 0.0], [-7.596, 6.128, 0.0], [2.102, -1.561, 37.305]], "species": ["Nb", "Nb", "Nb", "Nb", "Al", "Al", "Al", "Al", "Al", "Al", "Al", "Al", "Al", "Al", "Al", "O", "O", "O", "O", "O", "O", "O", "O", "O", "Al", "Ga", "O", "O", "Ga", "Ga", "O", "Ga", "Ga", "Ga", "Ga", "O", "O", "O", "O", "O", "O", "O", "O", "Ga", "Ga", "Ga", "Ga", "O", "O", "O", "O", "Ga", "Ga", "Ga", "Ga", "O", "O", "O", "O", "O", "O", "O", "O", "Ga", "Ga", "Ga", "Ga", "O", "O", "O", "O", "Ga", "Ga", "Ga", "Ga", "O", "O", "O", "O", "O", "O", "O", "O", "Ga", "Ga", "Ga", "Ga", "O", "O", "O", "O", "Ga", "Ga", "Ga", "Ga", "O", "O", "O", "O", "O", "O", "O", "O", "Ga", "Ga", "Ga", "Ga", "O", "O", "O", "O", "Ga", "Ga", "Ga", "Ga", "O", "O", "O", "O", "O", "O", "O", "O", "Ga", "Ga", "Ga", "Ga", "O", "O", "O", "O", "Ga", "Ga", "Ga", "Ga", "O", "O", "O", "O", "O", "O", "O", "O", "Ga", "Ga", "Ga", "Ga", "O", "O", "O", "O", "Ga", "Ga", "Ga", "Ga", "O", "O", "O", "O", "O", "O", "O", "O", "Ga", "Ga", "Ga", "Ga", "O", "O", "O", "O", "Ga", "Ga", "Ga", "Ga", "O", "O", "O", "O", "O", "O", "Al", "O", "O", "Al", "O", "Al", "Al", "Al", "O", "Al", "Al", "Al", "Al", "Al", "Al", "Al", "Nb", "Nb", "Nb", "Nb", "Al", "Al", "Al", "Al", "Al", "Al", "Al", "Al", "Al", "Al", "Al", "Al", "Nb", "Nb", "Nb", "Nb", "Al", "Al", "Al", "Al", "Al", "Al", "Al", "Al", "Al", "Al", "Al", "Al"], "cartesian_positions_angstrom": [[-0.618, 9.89, -14.966], [2.019, 5.389, -14.864], [-2.91, 6.832, -14.747], [-0.249, 2.32, -14.893], [-0.678, 5.178, -14.343], [-5.711, 6.592, -14.118], [1.631, 8.114, -14.105], [-3.062, 9.599, -13.699], [1.955, 3.128, -13.385], [-0.814, 7.708, -13.334], [3.728, 6.471, -12.95], [-0.508, 3.189, -12.553], [-2.976, 5.322, -12.238], [-6.02, 5.156, -12.072], [1.31, 5.719, -12.115], [-2.779, 10.061, -11.815], [-4.462, 4.322, -11.716], [1.198, 3.812, -11.751], [-1.707, 4.065, -11.624], [2.9, 6.233, -11.116], [-6.057, 6.192, -10.615], [0.181, 6.181, -10.738], [-2.955, 6.246, -10.683], [-0.076, 2.258, -10.0], [-3.012, 9.4, -10.197], [0.009, 9.481, -10.143], [-4.493, 8.463, -9.99], [-1.514, 8.477, -9.948], [1.514, 3.221, -10.002], [-1.578, 3.336, -9.928], [1.487, 8.453, -9.842], [0.006, 0.354, -9.558], [-1.42, 6.56, -9.632], [-4.484, 6.545, -9.55], [1.53, 6.58, -9.466], [-3.093, 10.726, -8.954], [-4.53, 4.665, -8.795], [1.547, 4.64, -8.821], [-1.468, 4.722, -8.763], [3.056, 6.715, -8.212], [-6.104, 6.723, -8.122], [-3.036, 6.747, -8.124], [0.025, 6.749, -8.128], [-1.493, 10.976, -7.431], [3.052, 4.785, -7.447], [-3.03, 4.891, -7.396], [0.007, 4.866, -7.38], [0.004, 2.917, -7.171], [-4.567, 9.02, -7.145], [-3.007, 2.943, -7.123], [-1.515, 9.067, -7.142], [-6.084, 8.035, -6.797], [-3.028, 8.063, -6.811], [-1.508, 1.919, -6.816], [0.013, 8.097, -6.812], [-3.041, 11.297, -6.3], [-4.555, 5.217, -6.255], [1.544, 5.199, -6.274], [-1.508, 5.23, -6.246], [0.005, 7.629, -5.04], [-1.512, 1.479, -5.042], [-3.037, 7.628, -5.033], [-6.082, 7.613, -5.025], [-3.038, 10.878, -4.484], [-4.557, 4.751, -4.484], [1.519, 4.751, -4.484], [-1.519, 4.751, -4.484], [0.0, 3.757, -4.196], [-4.557, 9.885, -4.196], [-3.038, 3.757, -4.196], [-1.519, 9.885, -4.196], [0.0, 1.848, -3.866], [-4.557, 7.976, -3.866], [1.519, 7.976, -3.866], [-1.519, 7.976, -3.866], [-3.038, 12.213, -3.178], [-4.557, 6.085, -3.178], [1.519, 6.085, -3.178], [-1.519, 6.085, -3.178], [0.0, 8.141, -2.462], [-1.519, 2.013, -2.462], [-3.038, 8.141, -2.462], [-6.076, 8.141, -2.462], [0.0, 6.251, -1.775], [3.038, 6.251, -1.775], [-3.038, 6.251, -1.775], [-6.076, 6.251, -1.775], [0.0, 4.341, -1.445], [3.038, 4.341, -1.445], [-3.038, 4.341, -1.445], [-1.519, 10.469, -1.445], [0.0, 9.476, -1.156], [-1.519, 3.348, -1.156], [-3.038, 9.476, -1.156], [1.519, 3.348, -1.156], [0.0, 0.476, -0.616], [-4.557, 6.604, -0.616], [1.519, 6.604, -0.616], [-1.519, 6.604, -0.616], [0.0, 9.008, 0.616], [-1.519, 2.88, 0.616], [-3.038, 9.008, 0.616], [1.519, 2.88, 0.616], [0.0, 0.008, 1.156], [-4.557, 6.136, 1.156], [1.519, 6.136, 1.156], [-1.519, 6.136, 1.156], [0.0, 5.143, 1.445], [3.038, 5.143, 1.445], [-3.038, 5.143, 1.445], [-6.076, 5.143, 1.445], [0.0, 3.233, 1.775], [-4.557, 9.361, 1.775], [-3.038, 3.233, 1.775], [-1.519, 9.361, 1.775], [0.0, 1.343, 2.462], [-4.557, 7.471, 2.462], [1.519, 7.471, 2.462], [-1.519, 7.471, 2.462], [0.0, 9.527, 3.178], [-1.519, 3.399, 3.178], [-3.038, 9.527, 3.178], [1.519, 3.399, 3.178], [0.0, 7.636, 3.866], [-1.519, 1.509, 3.866], [-3.038, 7.636, 3.866], [-6.076, 7.636, 3.866], [0.0, 5.727, 4.196], [3.038, 5.727, 4.196], [-3.038, 5.727, 4.196], [-6.076, 5.727, 4.196], [-4.557, 4.734, 4.484], [-1.519, 4.734, 4.484], [-3.038, 10.861, 4.484], [1.519, 4.734, 4.484], [0.0, 1.854, 5.046], [-4.557, 7.986, 4.998], [1.524, 8.006, 5.032], [-1.52, 8.009, 5.043], [-4.551, 4.309, 6.29], [-1.501, 4.299, 6.286], [-3.024, 10.425, 6.274], [1.485, 4.269, 6.245], [-4.553, 7.463, 6.728], [-0.009, 1.404, 6.821], [-1.495, 7.568, 6.821], [1.536, 7.577, 6.813], [0.018, 6.59, 7.118], [3.03, 6.544, 7.134], [-6.084, 6.555, 7.151], [-3.004, 6.558, 7.131], [2.999, 4.62, 7.372], [-3.006, 4.648, 7.447], [-1.513, 10.792, 7.451], [0.006, 4.672, 7.441], [-4.571, 8.836, 7.947], [-2.984, 2.78, 8.134], [-0.009, 2.707, 8.182], [-1.487, 8.882, 8.224], [1.49, 4.79, 8.761], [-2.988, 10.887, 8.847], [-4.523, 4.86, 8.85], [-1.411, 4.852, 8.898], [-3.188, 8.961, 9.255], [1.379, 2.831, 9.552], [0.095, 9.126, 9.564], [-1.484, 2.906, 9.62], [-2.943, 7.186, 9.893], [0.118, 7.234, 9.89], [3.095, 7.093, 9.962], [-6.07, 7.036, 10.079], [1.568, 6.108, 10.075], [-1.389, 6.213, 10.18], [-4.468, 6.157, 10.21], [-3.032, 12.143, 10.252], [-4.63, 9.371, 10.366], [-2.928, 3.472, 10.648], [-0.038, 3.065, 10.866], [-0.804, 9.75, 11.257], [1.57, 5.225, 11.685], [-3.2, 11.231, 11.861], [-4.587, 9.997, 11.983], [-3.991, 5.848, 12.013], [-1.222, 6.184, 12.057], [-3.79, 3.733, 12.183], [-3.111, 8.761, 12.349], [0.075, 2.86, 12.671], [-1.949, 10.055, 12.648], [-2.674, 7.096, 12.845], [1.862, 2.807, 12.829], [0.396, 5.735, 12.976], [1.918, 8.045, 13.72], [-4.895, 6.099, 13.716], [4.189, 6.112, 14.531], [2.086, 2.821, 14.626], [-2.875, 4.474, 14.76], [-0.697, 7.674, 14.778], [-0.672, 2.696, 15.363], [-1.048, 10.384, 15.369], [1.575, 5.864, 15.421], [-3.294, 7.181, 15.518], [1.175, 8.574, 16.366], [-3.75, 10.119, 16.159], [-1.077, 5.528, 16.292], [-6.076, 7.004, 16.254], [-1.633, 8.405, 17.218], [1.064, 3.78, 17.1], [-3.881, 5.251, 17.227], [3.354, 6.833, 17.155], [0.636, 6.541, 18.041], [-4.326, 8.094, 18.008], [-1.634, 3.526, 18.05], [-2.042, 11.158, 18.006], [2.859, 4.781, 18.871], [-2.074, 6.289, 18.95], [0.573, 1.729, 18.9], [0.197, 9.37, 18.942], [2.415, 7.632, 19.749], [-2.506, 9.143, 19.771], [0.151, 4.5, 19.805], [-4.784, 6.027, 19.8], [-0.285, 7.296, 20.679], [-5.181, 8.856, 20.575], [-2.577, 4.261, 20.709], [-2.927, 11.908, 20.62], [1.939, 5.643, 21.398], [-2.964, 7.107, 21.464], [-0.424, 2.477, 21.558], [-0.78, 10.03, 21.587]]}}, {"contact_face": "(101)", "contact_strains_percent": [4.6, -1.2], "area_angstrom2": 74.5, "formula": "Al48Ga64Nb12O107", "electron_barrier_eV": -0.15, "hole_barrier_eV": 4.33, "interface_energy_J_per_m2": -1.63, "rough_electron_barriers_at_the_semiconductors_upper_and_lower_faces_from_the_field_in_its_middle_eV": [0.18, -0.47], "k_mesh": [4, 4, 1], "largest_force_eV_per_angstrom": 0.216, "relaxation_settled": true, "thickest_mixed_layer_angstrom": 1.2, "contact_atoms": 60, "contact_atoms_over_3.6_angstrom_from_the_semiconductors": 30, "structure_from_the_learned_potential": {"lattice_angstrom": [[4.557, 6.128, 0.0], [-7.596, 6.128, 0.0], [-0.253, 3.274, 37.334]], "species": ["Nb", "Nb", "Nb", "Nb", "Al", "Al", "Al", "Al", "O", "Al", "Al", "Al", "O", "Al", "Al", "Al", "Al", "Al", "O", "O", "O", "O", "O", "O", "O", "O", "Ga", "Ga", "Ga", "Ga", "O", "O", "O", "O", "Ga", "Ga", "Ga", "Ga", "O", "O", "O", "O", "O", "O", "O", "O", "Ga", "Ga", "Ga", "Ga", "O", "O", "O", "O", "Ga", "Ga", "Ga", "Ga", "O", "O", "O", "O", "O", "O", "O", "O", "Ga", "Ga", "Ga", "Ga", "O", "O", "O", "O", "Ga", "Ga", "Ga", "Ga", "O", "O", "O", "O", "O", "O", "O", "O", "Ga", "Ga", "Ga", "Ga", "O", "O", "O", "O", "Ga", "Ga", "Ga", "Ga", "O", "O", "O", "O", "O", "O", "O", "O", "Ga", "Ga", "Ga", "Ga", "O", "O", "O", "O", "Ga", "Ga", "Ga", "Ga", "O", "O", "O", "O", "O", "O", "O", "O", "Ga", "Ga", "Ga", "Ga", "O", "O", "O", "O", "Ga", "Ga", "Ga", "Ga", "O", "O", "O", "O", "O", "O", "O", "O", "Ga", "Ga", "Ga", "Ga", "O", "O", "O", "O", "Ga", "Ga", "Ga", "Ga", "O", "O", "O", "O", "O", "O", "O", "O", "Ga", "Ga", "Ga", "Ga", "O", "O", "Ga", "O", "Ga", "Ga", "O", "Ga", "O", "O", "O", "O", "O", "O", "O", "O", "Al", "Al", "Al", "Al", "O", "Al", "Al", "Al", "Al", "Al", "Al", "Al", "Al", "Nb", "Nb", "Nb", "Nb", "Al", "Al", "Al", "Al", "Al", "Al", "Al", "Al", "Al", "Al", "Al", "Al", "Nb", "Nb", "Nb", "Nb", "Al", "Al", "Al", "Al", "Al", "Al", "Al", "Al", "Al", "Al", "Al", "Al"], "cartesian_positions_angstrom": [[-2.345, 2.875, -15.353], [-4.923, 7.571, -15.309], [-2.626, 10.691, -15.19], [-0.052, 5.936, -15.064], [-4.375, 4.841, -14.586], [0.326, 3.141, -14.406], [2.681, 6.282, -14.438], [-2.347, 8.049, -14.308], [-0.901, 7.448, -13.453], [-6.793, 6.811, -13.443], [-1.936, 4.522, -13.326], [0.487, 8.522, -13.271], [-3.838, 7.942, -13.12], [-4.239, 9.769, -12.986], [-1.588, 10.574, -12.566], [0.732, 5.469, -12.453], [-3.919, 6.317, -12.332], [-1.422, 1.602, -12.309], [1.837, 4.064, -11.964], [-5.714, 6.12, -11.931], [-0.189, 9.616, -11.927], [-1.6, 3.4, -11.847], [-3.023, 10.095, -11.656], [0.109, 6.074, -10.849], [3.075, 6.64, -10.776], [-3.142, 6.203, -10.719], [1.59, 3.407, -10.23], [-0.045, 9.395, -10.099], [-1.524, 3.296, -10.016], [-3.046, 9.379, -9.981], [-4.588, 8.382, -9.996], [0.103, 2.387, -9.948], [-1.543, 8.347, -9.863], [1.473, 8.481, -9.761], [-1.471, 6.463, -9.732], [1.516, 6.572, -9.558], [-0.136, 0.546, -9.406], [-4.452, 6.588, -9.354], [-4.686, 4.702, -8.928], [1.623, 4.711, -8.909], [-3.042, 10.871, -8.883], [-1.523, 4.713, -8.87], [-6.1, 6.772, -8.256], [0.02, 6.712, -8.188], [3.021, 6.784, -8.085], [-3.039, 6.711, -8.079], [0.012, 4.882, -7.424], [-1.531, 10.957, -7.428], [3.035, 4.853, -7.408], [-3.027, 4.87, -7.351], [-4.538, 9.043, -7.234], [-0.008, 2.954, -7.22], [-1.522, 9.046, -7.19], [-3.056, 2.97, -7.134], [-0.002, 8.048, -6.836], [-6.081, 8.107, -6.834], [-3.029, 8.073, -6.775], [-1.53, 2.005, -6.764], [-3.034, 11.321, -6.294], [-4.585, 5.216, -6.294], [1.524, 5.18, -6.29], [-1.496, 5.208, -6.276], [-0.001, 7.608, -5.072], [-1.517, 1.477, -5.045], [-3.041, 7.597, -5.041], [-6.079, 7.626, -5.087], [-3.038, 10.878, -4.484], [-4.557, 4.751, -4.484], [1.519, 4.751, -4.484], [-1.519, 4.751, -4.484], [0.0, 3.757, -4.196], [-4.557, 9.885, -4.196], [-3.038, 3.757, -4.196], [-1.519, 9.885, -4.196], [0.0, 1.848, -3.866], [-4.557, 7.976, -3.866], [1.519, 7.976, -3.866], [-1.519, 7.976, -3.866], [-3.038, 12.213, -3.178], [-4.557, 6.085, -3.178], [1.519, 6.085, -3.178], [-1.519, 6.085, -3.178], [0.0, 8.141, -2.462], [-1.519, 2.013, -2.462], [-3.038, 8.141, -2.462], [-6.076, 8.141, -2.462], [0.0, 6.251, -1.775], [3.038, 6.251, -1.775], [-3.038, 6.251, -1.775], [-6.076, 6.251, -1.775], [0.0, 4.341, -1.445], [3.038, 4.341, -1.445], [-3.038, 4.341, -1.445], [-1.519, 10.469, -1.445], [0.0, 9.476, -1.156], [-1.519, 3.348, -1.156], [-3.038, 9.476, -1.156], [1.519, 3.348, -1.156], [0.0, 0.476, -0.616], [-4.557, 6.604, -0.616], [1.519, 6.604, -0.616], [-1.519, 6.604, -0.616], [0.0, 9.008, 0.616], [-1.519, 2.88, 0.616], [-3.038, 9.008, 0.616], [1.519, 2.88, 0.616], [0.0, 0.008, 1.156], [-4.557, 6.136, 1.156], [1.519, 6.136, 1.156], [-1.519, 6.136, 1.156], [0.0, 5.143, 1.445], [3.038, 5.143, 1.445], [-3.038, 5.143, 1.445], [-6.076, 5.143, 1.445], [0.0, 3.233, 1.775], [-4.557, 9.361, 1.775], [-3.038, 3.233, 1.775], [-1.519, 9.361, 1.775], [0.0, 1.343, 2.462], [-4.557, 7.471, 2.462], [1.519, 7.471, 2.462], [-1.519, 7.471, 2.462], [0.0, 9.527, 3.178], [-1.519, 3.399, 3.178], [-3.038, 9.527, 3.178], [1.519, 3.399, 3.178], [0.0, 7.636, 3.866], [-1.519, 1.509, 3.866], [-3.038, 7.636, 3.866], [-6.076, 7.636, 3.866], [0.0, 5.727, 4.196], [3.038, 5.727, 4.196], [-3.038, 5.727, 4.196], [-6.076, 5.727, 4.196], [-4.557, 4.734, 4.484], [-1.519, 4.734, 4.484], [-3.038, 10.861, 4.484], [1.519, 4.734, 4.484], [0.001, 1.858, 5.065], [-4.56, 8.01, 5.045], [1.522, 7.994, 5.055], [-1.518, 8.01, 5.045], [-4.549, 4.277, 6.276], [-1.521, 4.25, 6.271], [-3.039, 10.406, 6.268], [1.51, 4.263, 6.276], [-1.514, 7.534, 6.797], [1.517, 7.527, 6.811], [-4.554, 7.564, 6.801], [0.003, 1.419, 6.83], [-0.003, 6.527, 7.138], [-3.043, 6.55, 7.138], [3.04, 6.553, 7.216], [-6.063, 6.567, 7.21], [-1.509, 10.761, 7.378], [3.031, 4.619, 7.387], [-3.032, 4.627, 7.4], [-0.013, 4.61, 7.405], [-1.496, 8.886, 8.119], [-4.561, 8.884, 8.15], [-3.044, 2.729, 8.158], [-0.019, 2.735, 8.194], [-3.001, 10.943, 8.798], [-1.569, 4.794, 8.835], [1.524, 4.787, 8.849], [-4.554, 4.793, 8.874], [-3.009, 9.083, 9.456], [0.022, 9.032, 9.542], [-1.534, 2.922, 9.548], [1.502, 3.01, 9.657], [-3.028, 7.217, 9.806], [-0.015, 7.113, 9.83], [-4.561, 6.263, 9.95], [-6.122, 7.244, 10.011], [4.55, 6.148, 10.042], [-1.561, 6.182, 10.046], [3.024, 7.127, 10.076], [1.492, 6.13, 10.098], [-1.49, 9.298, 10.75], [-4.455, 9.458, 10.741], [-0.11, 3.384, 10.789], [-3.019, 3.067, 10.804], [-2.815, 11.542, 11.741], [1.258, 5.41, 11.798], [-4.486, 6.024, 11.786], [-1.711, 5.615, 11.832], [-0.313, 4.505, 12.2], [-3.759, 10.01, 12.274], [-1.382, 8.89, 12.46], [1.615, 8.436, 12.408], [-0.022, 7.791, 12.595], [-6.022, 6.3, 12.641], [-3.107, 6.187, 12.948], [-0.293, 2.077, 13.473], [1.86, 5.347, 13.511], [-5.398, 8.601, 14.182], [-0.331, 7.041, 14.257], [-2.684, 3.962, 14.451], [-3.146, 11.626, 14.492], [-2.721, 8.782, 14.849], [0.008, 4.25, 15.133], [2.322, 7.372, 15.166], [-4.973, 5.742, 15.157], [2.66, 4.421, 16.064], [-0.009, 9.07, 15.936], [0.473, 1.462, 16.047], [-2.218, 6.075, 15.904], [-2.127, 10.765, 16.855], [-1.749, 3.212, 16.915], [-4.387, 7.801, 16.815], [0.527, 6.269, 16.874], [3.251, 6.516, 17.726], [-3.968, 4.992, 17.668], [0.917, 3.482, 17.775], [-1.717, 8.047, 17.709], [0.989, 8.289, 18.606], [-6.198, 6.766, 18.589], [-1.288, 5.258, 18.603], [-3.926, 9.851, 18.612], [1.442, 5.534, 19.502], [-1.197, 10.071, 19.462], [-0.879, 2.394, 19.531], [-3.496, 7.036, 19.474], [4.195, 5.776, 20.374], [-3.11, 4.154, 20.355], [1.871, 2.706, 20.318], [-0.785, 7.288, 20.366], [1.953, 7.459, 21.348], [-5.26, 6.02, 21.164], [-0.315, 4.448, 21.175], [-2.901, 9.139, 21.205]]}, "structure_relaxed_in_r2scan": {"lattice_angstrom": [[4.557, 6.128, 0.0], [-7.596, 6.128, 0.0], [-0.215, 3.217, 37.363]], "species": ["Nb", "Nb", "Nb", "Nb", "Al", "Al", "Al", "Al", "O", "Al", "Al", "Al", "O", "Al", "Al", "Al", "Al", "Al", "O", "O", "O", "O", "O", "O", "O", "O", "Ga", "Ga", "Ga", "Ga", "O", "O", "O", "O", "Ga", "Ga", "Ga", "Ga", "O", "O", "O", "O", "O", "O", "O", "O", "Ga", "Ga", "Ga", "Ga", "O", "O", "O", "O", "Ga", "Ga", "Ga", "Ga", "O", "O", "O", "O", "O", "O", "O", "O", "Ga", "Ga", "Ga", "Ga", "O", "O", "O", "O", "Ga", "Ga", "Ga", "Ga", "O", "O", "O", "O", "O", "O", "O", "O", "Ga", "Ga", "Ga", "Ga", "O", "O", "O", "O", "Ga", "Ga", "Ga", "Ga", "O", "O", "O", "O", "O", "O", "O", "O", "Ga", "Ga", "Ga", "Ga", "O", "O", "O", "O", "Ga", "Ga", "Ga", "Ga", "O", "O", "O", "O", "O", "O", "O", "O", "Ga", "Ga", "Ga", "Ga", "O", "O", "O", "O", "Ga", "Ga", "Ga", "Ga", "O", "O", "O", "O", "O", "O", "O", "O", "Ga", "Ga", "Ga", "Ga", "O", "O", "O", "O", "Ga", "Ga", "Ga", "Ga", "O", "O", "O", "O", "O", "O", "O", "O", "Ga", "Ga", "Ga", "Ga", "O", "O", "Ga", "O", "Ga", "Ga", "O", "Ga", "O", "O", "O", "O", "O", "O", "O", "O", "Al", "Al", "Al", "Al", "O", "Al", "Al", "Al", "Al", "Al", "Al", "Al", "Al", "Nb", "Nb", "Nb", "Nb", "Al", "Al", "Al", "Al", "Al", "Al", "Al", "Al", "Al", "Al", "Al", "Al", "Nb", "Nb", "Nb", "Nb", "Al", "Al", "Al", "Al", "Al", "Al", "Al", "Al", "Al", "Al", "Al", "Al"], "cartesian_positions_angstrom": [[-2.352, 2.925, -15.436], [-4.958, 7.588, -15.311], [-2.617, 10.673, -15.201], [-0.043, 5.94, -15.138], [-4.372, 4.816, -14.662], [0.29, 3.161, -14.47], [2.644, 6.368, -14.452], [-2.338, 8.013, -14.325], [-0.864, 7.425, -13.495], [-6.875, 6.814, -13.422], [-1.959, 4.476, -13.327], [0.559, 8.475, -13.338], [-3.807, 7.923, -13.108], [-4.21, 9.75, -13.024], [-1.601, 10.547, -12.614], [0.814, 5.519, -12.49], [-3.915, 6.296, -12.359], [-1.461, 1.618, -12.294], [1.86, 4.069, -11.974], [-5.707, 6.101, -11.977], [-0.194, 9.584, -11.967], [-1.58, 3.432, -11.81], [-3.023, 10.091, -11.649], [0.124, 6.05, -10.851], [3.065, 6.666, -10.731], [-3.16, 6.206, -10.717], [1.585, 3.42, -10.253], [-0.047, 9.398, -10.148], [-1.522, 3.306, -9.997], [-3.043, 9.368, -9.995], [-4.6, 8.395, -9.952], [0.105, 2.418, -9.874], [-1.533, 8.336, -9.829], [1.467, 8.501, -9.724], [-1.466, 6.448, -9.82], [1.515, 6.582, -9.562], [-0.12, 0.542, -9.413], [-4.466, 6.586, -9.36], [-4.684, 4.685, -8.922], [1.614, 4.712, -8.886], [-3.044, 10.837, -8.841], [-1.535, 4.738, -8.848], [-6.1, 6.758, -8.207], [0.041, 6.716, -8.165], [3.046, 6.776, -8.055], [-3.09, 6.713, -8.046], [0.018, 4.898, -7.431], [-1.536, 10.953, -7.437], [3.037, 4.859, -7.413], [-3.025, 4.88, -7.363], [-4.548, 9.06, -7.155], [-0.008, 2.976, -7.142], [-1.522, 9.047, -7.126], [-3.048, 2.981, -7.079], [0.005, 8.051, -6.843], [-6.086, 8.1, -6.83], [-3.037, 8.072, -6.776], [-1.526, 1.997, -6.765], [-3.031, 11.325, -6.269], [-4.586, 5.201, -6.277], [1.526, 5.197, -6.268], [-1.498, 5.226, -6.258], [0.002, 7.625, -5.048], [-1.517, 1.493, -5.018], [-3.041, 7.61, -5.016], [-6.079, 7.636, -5.053], [-3.038, 10.878, -4.484], [-4.557, 4.751, -4.484], [1.519, 4.751, -4.484], [-1.519, 4.751, -4.484], [0.0, 3.757, -4.196], [-4.557, 9.885, -4.196], [-3.038, 3.757, -4.196], [-1.519, 9.885, -4.196], [0.0, 1.848, -3.866], [-4.557, 7.976, -3.866], [1.519, 7.976, -3.866], [-1.519, 7.976, -3.866], [-3.038, 12.213, -3.178], [-4.557, 6.085, -3.178], [1.519, 6.085, -3.178], [-1.519, 6.085, -3.178], [0.0, 8.141, -2.462], [-1.519, 2.013, -2.462], [-3.038, 8.141, -2.462], [-6.076, 8.141, -2.462], [0.0, 6.251, -1.775], [3.038, 6.251, -1.775], [-3.038, 6.251, -1.775], [-6.076, 6.251, -1.775], [0.0, 4.341, -1.445], [3.038, 4.341, -1.445], [-3.038, 4.341, -1.445], [-1.519, 10.469, -1.445], [0.0, 9.476, -1.156], [-1.519, 3.348, -1.156], [-3.038, 9.476, -1.156], [1.519, 3.348, -1.156], [0.0, 0.476, -0.616], [-4.557, 6.604, -0.616], [1.519, 6.604, -0.616], [-1.519, 6.604, -0.616], [0.0, 9.008, 0.616], [-1.519, 2.88, 0.616], [-3.038, 9.008, 0.616], [1.519, 2.88, 0.616], [0.0, 0.008, 1.156], [-4.557, 6.136, 1.156], [1.519, 6.136, 1.156], [-1.519, 6.136, 1.156], [0.0, 5.143, 1.445], [3.038, 5.143, 1.445], [-3.038, 5.143, 1.445], [-6.076, 5.143, 1.445], [0.0, 3.233, 1.775], [-4.557, 9.361, 1.775], [-3.038, 3.233, 1.775], [-1.519, 9.361, 1.775], [0.0, 1.343, 2.462], [-4.557, 7.471, 2.462], [1.519, 7.471, 2.462], [-1.519, 7.471, 2.462], [0.0, 9.527, 3.178], [-1.519, 3.399, 3.178], [-3.038, 9.527, 3.178], [1.519, 3.399, 3.178], [0.0, 7.636, 3.866], [-1.519, 1.509, 3.866], [-3.038, 7.636, 3.866], [-6.076, 7.636, 3.866], [0.0, 5.727, 4.196], [3.038, 5.727, 4.196], [-3.038, 5.727, 4.196], [-6.076, 5.727, 4.196], [-4.557, 4.734, 4.484], [-1.519, 4.734, 4.484], [-3.038, 10.861, 4.484], [1.519, 4.734, 4.484], [-0.0, 1.846, 5.041], [-4.558, 7.997, 5.02], [1.52, 7.986, 5.034], [-1.518, 7.995, 5.023], [-4.546, 4.272, 6.26], [-1.526, 4.245, 6.251], [-3.036, 10.399, 6.242], [1.51, 4.25, 6.252], [-1.517, 7.528, 6.801], [1.511, 7.527, 6.814], [-4.551, 7.563, 6.802], [0.001, 1.416, 6.833], [-0.004, 6.506, 7.054], [-3.043, 6.53, 7.062], [3.034, 6.537, 7.135], [-6.062, 6.552, 7.12], [-1.51, 10.749, 7.387], [3.034, 4.605, 7.393], [-3.033, 4.616, 7.418], [-0.014, 4.592, 7.413], [-1.497, 8.889, 8.081], [-4.536, 8.893, 8.104], [-3.046, 2.728, 8.144], [-0.043, 2.742, 8.155], [-2.994, 10.951, 8.763], [-1.576, 4.792, 8.817], [1.52, 4.782, 8.81], [-4.55, 4.788, 8.865], [-3.003, 9.085, 9.465], [0.024, 9.022, 9.58], [-1.531, 2.911, 9.565], [1.509, 3.032, 9.714], [-3.034, 7.204, 9.714], [-0.026, 7.103, 9.711], [-4.563, 6.268, 9.971], [-6.113, 7.26, 9.874], [4.58, 6.148, 10.052], [-1.566, 6.192, 10.048], [3.042, 7.105, 9.968], [1.486, 6.151, 10.058], [-1.495, 9.228, 10.725], [-4.444, 9.486, 10.703], [-0.109, 3.41, 10.762], [-3.01, 2.983, 10.828], [-2.707, 11.475, 11.668], [1.164, 5.498, 11.73], [-4.49, 6.056, 11.778], [-1.757, 5.6, 11.789], [-0.33, 4.54, 12.212], [-3.816, 10.064, 12.306], [-1.494, 8.829, 12.478], [1.566, 8.363, 12.479], [-0.091, 7.791, 12.551], [-6.023, 6.264, 12.676], [-3.121, 6.227, 12.988], [-0.222, 2.033, 13.426], [1.926, 5.322, 13.401], [-5.367, 8.636, 14.187], [-0.342, 6.998, 14.209], [-2.729, 3.992, 14.465], [-3.166, 11.588, 14.534], [-2.73, 8.732, 14.862], [-0.006, 4.254, 15.081], [2.318, 7.377, 15.11], [-4.968, 5.7, 15.148], [2.645, 4.409, 16.053], [-0.031, 9.033, 15.907], [0.482, 1.458, 16.03], [-2.206, 6.072, 15.908], [-2.121, 10.732, 16.86], [-1.735, 3.179, 16.896], [-4.402, 7.76, 16.817], [0.54, 6.249, 16.86], [3.263, 6.486, 17.721], [-3.961, 4.955, 17.677], [0.928, 3.461, 17.785], [-1.706, 8.01, 17.71], [0.999, 8.272, 18.595], [-6.213, 6.754, 18.595], [-1.269, 5.217, 18.576], [-3.924, 9.817, 18.597], [1.458, 5.516, 19.499], [-1.199, 10.058, 19.438], [-0.868, 2.364, 19.51], [-3.503, 7.012, 19.455], [4.192, 5.73, 20.377], [-3.062, 4.11, 20.338], [1.874, 2.693, 20.308], [-0.774, 7.249, 20.324], [1.985, 7.444, 21.384], [-5.235, 5.952, 21.148], [-0.29, 4.398, 21.175], [-2.883, 9.111, 21.196]]}}, {"contact_face": "(103)", "contact_strains_percent": [3.1, -1.5], "area_angstrom2": 55.9, "formula": "Al34Ga48Nb10O82", "electron_barrier_eV": 0.01, "hole_barrier_eV": 4.17, "interface_energy_J_per_m2": -2.03, "k_mesh": [4, 4, 1], "largest_force_eV_per_angstrom": 0.114, "relaxation_settled": true, "thickest_mixed_layer_angstrom": 0.8, "contact_atoms": 44, "contact_atoms_over_3.6_angstrom_from_the_semiconductors": 21, "structure_from_the_learned_potential": {"lattice_angstrom": [[4.557, 6.128, 0.0], [-4.557, 6.128, 0.0], [0.858, -0.776, 37.286]], "species": ["Al", "Al", "Al", "Al", "Nb", "Nb", "Al", "Al", "O", "Al", "Al", "O", "Al", "Al", "O", "O", "O", "O", "O", "O", "Ga", "Ga", "O", "Ga", "O", "O", "Ga", "Ga", "Ga", "O", "O", "O", "O", "O", "O", "Ga", "Ga", "Ga", "O", "O", "O", "Ga", "Ga", "Ga", "O", "O", "O", "O", "O", "O", "Ga", "Ga", "Ga", "O", "O", "O", "Ga", "Ga", "Ga", "O", "O", "O", "O", "O", "O", "Ga", "Ga", "Ga", "O", "O", "O", "Ga", "Ga", "Ga", "O", "O", "O", "O", "O", "O", "Ga", "Ga", "Ga", "O", "O", "O", "Ga", "Ga", "Ga", "O", "O", "O", "O", "O", "O", "Ga", "Ga", "Ga", "O", "O", "O", "Ga", "Ga", "Ga", "O", "O", "O", "O", "O", "O", "Ga", "Ga", "Ga", "O", "O", "O", "Ga", "Ga", "Ga", "O", "O", "O", "O", "O", "O", "Ga", "Ga", "Ga", "O", "O", "Ga", "O", "Ga", "Ga", "O", "O", "O", "O", "O", "O", "Al", "Al", "Al", "O", "Al", "O", "Nb", "Nb", "Al", "Al", "Al", "Al", "Al", "Al", "Nb", "Nb", "Al", "Al", "Al", "Al", "Al", "Al", "Nb", "Nb", "Al", "Al", "Al", "Al", "Al", "Al", "Nb", "Nb", "Al", "Al"], "cartesian_positions_angstrom": [[-0.448, 0.832, -15.547], [-2.61, 3.93, -15.362], [1.949, 2.635, -14.984], [-0.481, 5.777, -14.878], [-0.456, 10.632, -14.511], [1.688, 7.467, -14.42], [-0.551, 8.34, -13.113], [-0.355, 3.56, -13.027], [-4.034, 5.796, -13.031], [-2.938, 7.215, -12.527], [3.448, 6.701, -12.487], [0.057, 1.948, -12.439], [0.802, 6.04, -12.297], [-3.261, 4.639, -11.976], [1.02, 4.266, -11.945], [-1.704, 3.885, -11.816], [-0.08, 9.686, -11.8], [-2.976, 6.146, -10.876], [3.109, 6.3, -10.761], [0.062, 6.426, -10.715], [1.415, 3.49, -10.274], [-1.513, 3.277, -10.03], [-1.724, 8.442, -10.016], [-0.122, 9.3, -9.958], [0.028, 2.357, -9.819], [1.508, 8.474, -9.791], [-1.506, 6.548, -9.559], [-0.01, 0.447, -9.485], [1.55, 6.594, -9.463], [1.532, 4.724, -8.889], [-1.501, 4.706, -8.867], [-0.007, 10.796, -8.876], [-3.05, 6.718, -8.184], [-0.022, 6.769, -8.131], [3.05, 6.75, -8.12], [-0.004, 4.865, -7.406], [3.036, 4.847, -7.406], [-3.038, 4.852, -7.397], [-1.512, 9.051, -7.225], [-0.001, 2.949, -7.149], [1.522, 9.069, -7.133], [-3.038, 8.076, -6.836], [3.045, 8.088, -6.778], [-0.001, 8.08, -6.78], [-1.522, 5.217, -6.28], [-0.004, 11.328, -6.285], [1.52, 5.203, -6.289], [3.038, 7.594, -5.041], [-0.002, 7.602, -5.042], [-3.035, 7.62, -5.074], [-1.519, 4.751, -4.484], [0.0, 10.878, -4.484], [1.519, 4.751, -4.484], [-1.519, 9.885, -4.196], [0.0, 3.757, -4.196], [1.519, 9.885, -4.196], [-1.519, 7.976, -3.866], [0.0, 1.848, -3.866], [1.519, 7.976, -3.866], [-1.519, 6.085, -3.178], [0.0, 12.213, -3.178], [1.519, 6.085, -3.178], [3.038, 8.141, -2.462], [0.0, 8.141, -2.462], [-3.038, 8.141, -2.462], [3.038, 6.251, -1.775], [0.0, 6.251, -1.775], [-3.038, 6.251, -1.775], [3.038, 4.341, -1.445], [0.0, 4.341, -1.445], [-3.038, 4.341, -1.445], [-1.519, 3.348, -1.156], [0.0, 9.476, -1.156], [1.519, 3.348, -1.156], [-1.519, 6.604, -0.616], [0.0, 0.476, -0.616], [1.519, 6.604, -0.616], [-1.519, 2.88, 0.616], [0.0, 9.008, 0.616], [1.519, 2.88, 0.616], [-1.519, 6.136, 1.156], [0.0, 0.008, 1.156], [1.519, 6.136, 1.156], [3.038, 5.143, 1.445], [0.0, 5.143, 1.445], [-3.038, 5.143, 1.445], [-1.519, 9.361, 1.775], [0.0, 3.233, 1.775], [1.519, 9.361, 1.775], [-1.519, 7.471, 2.462], [0.0, 1.343, 2.462], [1.519, 7.471, 2.462], [-1.519, 3.399, 3.178], [0.0, 9.527, 3.178], [1.519, 3.399, 3.178], [3.038, 7.636, 3.866], [0.0, 7.636, 3.866], [-3.038, 7.636, 3.866], [3.038, 5.727, 4.196], [0.0, 5.727, 4.196], [-3.038, 5.727, 4.196], [-1.519, 4.734, 4.484], [0.0, 10.861, 4.484], [1.519, 4.734, 4.484], [-1.518, 7.995, 5.054], [0.001, 1.883, 5.042], [1.517, 8.001, 5.042], [-1.518, 4.28, 6.277], [-0.0, 10.398, 6.269], [1.52, 4.272, 6.275], [1.518, 7.526, 6.793], [0.002, 1.427, 6.8], [-1.517, 7.544, 6.817], [3.045, 6.551, 7.142], [-3.041, 6.571, 7.181], [-0.001, 6.552, 7.194], [-3.043, 4.645, 7.398], [3.044, 4.633, 7.4], [0.001, 4.626, 7.408], [1.506, 8.858, 8.119], [0.007, 2.74, 8.149], [-1.506, 8.87, 8.159], [0.038, 10.953, 8.818], [1.522, 4.806, 8.831], [-1.559, 4.801, 8.841], [-1.539, 2.91, 9.475], [-0.01, 9.042, 9.493], [1.523, 2.977, 9.614], [3.05, 7.153, 9.874], [-2.977, 7.2, 10.032], [0.039, 0.088, 10.025], [-0.002, 7.11, 10.056], [1.546, 6.133, 10.102], [-1.509, 6.087, 10.156], [-1.467, 9.534, 10.697], [-0.056, 3.371, 10.687], [1.477, 9.244, 10.708], [0.062, 11.756, 11.82], [1.806, 5.511, 11.861], [-1.622, 5.373, 11.922], [-1.269, 10.567, 12.136], [-0.644, 3.797, 12.296], [1.263, 8.552, 12.326], [-1.544, 2.3, 12.784], [-3.084, 6.123, 12.835], [-2.848, 7.895, 12.991], [0.898, 5.676, 13.71], [-0.973, 8.254, 13.795], [3.22, 7.402, 14.334], [0.998, 2.923, 14.446], [1.031, 10.196, 14.563], [-1.33, 5.867, 15.104], [3.142, 4.732, 15.222], [0.98, 7.752, 15.643], [-3.718, 6.479, 16.008], [-1.345, 3.412, 16.166], [-1.465, 8.369, 16.545], [0.886, 5.191, 16.611], [0.808, 10.127, 17.252], [3.11, 7.043, 17.249], [-1.516, 5.802, 17.818], [0.763, 2.713, 17.784], [2.984, 4.524, 18.318], [0.72, 7.588, 18.37], [-3.873, 6.334, 18.92], [-1.582, 3.28, 18.961], [-1.669, 8.151, 19.493], [0.641, 5.053, 19.52], [0.568, 9.938, 20.062], [2.848, 6.892, 20.08], [0.56, 2.559, 20.762], [-1.735, 5.633, 20.638], [2.75, 4.377, 21.265], [0.516, 7.434, 21.184]]}, "structure_relaxed_in_r2scan": {"lattice_angstrom": [[4.557, 6.128, 0.0], [-4.557, 6.128, 0.0], [0.984, -0.725, 37.268]], "species": ["Al", "Al", "Al", "Al", "Nb", "Nb", "Al", "Al", "O", "Al", "Al", "O", "Al", "Al", "O", "O", "O", "O", "O", "O", "Ga", "Ga", "O", "Ga", "O", "O", "Ga", "Ga", "Ga", "O", "O", "O", "O", "O", "O", "Ga", "Ga", "Ga", "O", "O", "O", "Ga", "Ga", "Ga", "O", "O", "O", "O", "O", "O", "Ga", "Ga", "Ga", "O", "O", "O", "Ga", "Ga", "Ga", "O", "O", "O", "O", "O", "O", "Ga", "Ga", "Ga", "O", "O", "O", "Ga", "Ga", "Ga", "O", "O", "O", "O", "O", "O", "Ga", "Ga", "Ga", "O", "O", "O", "Ga", "Ga", "Ga", "O", "O", "O", "O", "O", "O", "Ga", "Ga", "Ga", "O", "O", "O", "Ga", "Ga", "Ga", "O", "O", "O", "O", "O", "O", "Ga", "Ga", "Ga", "O", "O", "O", "Ga", "Ga", "Ga", "O", "O", "O", "O", "O", "O", "Ga", "Ga", "Ga", "O", "O", "Ga", "O", "Ga", "Ga", "O", "O", "O", "O", "O", "O", "Al", "Al", "Al", "O", "Al", "O", "Nb", "Nb", "Al", "Al", "Al", "Al", "Al", "Al", "Nb", "Nb", "Al", "Al", "Al", "Al", "Al", "Al", "Nb", "Nb", "Al", "Al", "Al", "Al", "Al", "Al", "Nb", "Nb", "Al", "Al"], "cartesian_positions_angstrom": [[-0.55, 0.736, -15.507], [-2.802, 3.812, -15.486], [1.812, 2.583, -14.996], [-0.562, 5.714, -14.919], [-0.577, 10.554, -14.456], [1.617, 7.406, -14.384], [-0.78, 8.058, -13.158], [-0.26, 3.333, -13.036], [-3.982, 5.39, -12.852], [-2.938, 6.788, -12.376], [3.465, 6.548, -12.496], [0.161, 1.709, -12.478], [0.802, 5.959, -12.259], [-3.22, 3.635, -12.748], [1.002, 4.181, -11.918], [-1.661, 3.866, -11.907], [-0.206, 9.352, -11.9], [-2.957, 6.333, -10.644], [3.117, 6.276, -10.732], [0.09, 6.397, -10.67], [1.429, 3.47, -10.22], [-1.536, 3.412, -10.091], [-1.666, 8.557, -9.806], [-0.087, 9.426, -10.053], [-0.028, 2.428, -9.806], [1.519, 8.551, -9.801], [-1.474, 6.638, -9.514], [0.054, 0.499, -9.518], [1.589, 6.651, -9.48], [1.529, 4.757, -8.849], [-1.489, 4.758, -8.819], [0.006, 10.84, -8.843], [-3.051, 6.769, -8.075], [0.0, 6.813, -8.096], [3.058, 6.787, -8.108], [0.01, 4.908, -7.416], [3.043, 4.888, -7.425], [-3.031, 4.905, -7.404], [-1.511, 9.114, -7.082], [0.009, 2.996, -7.08], [1.532, 9.118, -7.08], [-3.034, 8.121, -6.799], [3.053, 8.124, -6.793], [0.01, 8.13, -6.777], [-1.51, 5.24, -6.251], [-0.002, 11.354, -6.257], [1.528, 5.239, -6.26], [3.04, 7.63, -5.028], [0.003, 7.629, -5.02], [-3.037, 7.635, -5.027], [-1.519, 4.751, -4.484], [0.0, 10.878, -4.484], [1.519, 4.751, -4.484], [-1.519, 9.885, -4.196], [0.0, 3.757, -4.196], [1.519, 9.885, -4.196], [-1.519, 7.976, -3.866], [0.0, 1.848, -3.866], [1.519, 7.976, -3.866], [-1.519, 6.085, -3.178], [0.0, 12.213, -3.178], [1.519, 6.085, -3.178], [3.038, 8.141, -2.462], [0.0, 8.141, -2.462], [-3.038, 8.141, -2.462], [3.038, 6.251, -1.775], [0.0, 6.251, -1.775], [-3.038, 6.251, -1.775], [3.038, 4.341, -1.445], [0.0, 4.341, -1.445], [-3.038, 4.341, -1.445], [-1.519, 3.348, -1.156], [0.0, 9.476, -1.156], [1.519, 3.348, -1.156], [-1.519, 6.604, -0.616], [0.0, 0.476, -0.616], [1.519, 6.604, -0.616], [-1.519, 2.88, 0.616], [0.0, 9.008, 0.616], [1.519, 2.88, 0.616], [-1.519, 6.136, 1.156], [0.0, 0.008, 1.156], [1.519, 6.136, 1.156], [3.038, 5.143, 1.445], [0.0, 5.143, 1.445], [-3.038, 5.143, 1.445], [-1.519, 9.361, 1.775], [0.0, 3.233, 1.775], [1.519, 9.361, 1.775], [-1.519, 7.471, 2.462], [0.0, 1.343, 2.462], [1.519, 7.471, 2.462], [-1.519, 3.399, 3.178], [0.0, 9.527, 3.178], [1.519, 3.399, 3.178], [3.038, 7.636, 3.866], [0.0, 7.636, 3.866], [-3.038, 7.636, 3.866], [3.038, 5.727, 4.196], [0.0, 5.727, 4.196], [-3.038, 5.727, 4.196], [-1.519, 4.734, 4.484], [0.0, 10.861, 4.484], [1.519, 4.734, 4.484], [-1.518, 7.984, 5.033], [-0.001, 1.868, 5.027], [1.516, 7.99, 5.022], [-1.523, 4.281, 6.264], [-0.002, 10.4, 6.254], [1.515, 4.266, 6.257], [1.513, 7.524, 6.791], [-0.005, 1.424, 6.806], [-1.521, 7.544, 6.816], [3.037, 6.538, 7.081], [-3.044, 6.564, 7.122], [-0.006, 6.541, 7.133], [-3.048, 4.643, 7.411], [3.039, 4.624, 7.41], [-0.004, 4.62, 7.42], [1.496, 8.858, 8.093], [-0.008, 2.743, 8.134], [-1.502, 8.875, 8.127], [0.036, 10.966, 8.797], [1.502, 4.809, 8.796], [-1.572, 4.805, 8.824], [-1.549, 2.908, 9.486], [-0.028, 9.033, 9.491], [1.507, 2.987, 9.652], [3.042, 7.139, 9.81], [-2.989, 7.204, 9.979], [0.03, 0.083, 10.055], [-0.037, 7.09, 9.999], [1.528, 6.141, 10.083], [-1.54, 6.067, 10.196], [-1.471, 9.578, 10.64], [-0.083, 3.385, 10.685], [1.469, 9.201, 10.677], [0.064, 11.781, 11.828], [1.807, 5.492, 11.797], [-1.729, 5.309, 11.907], [-1.25, 10.545, 12.151], [-0.662, 3.789, 12.328], [1.257, 8.568, 12.329], [-1.551, 2.261, 12.753], [-3.104, 6.206, 12.91], [-2.862, 7.992, 12.941], [0.976, 5.639, 13.665], [-0.947, 8.292, 13.794], [3.266, 7.357, 14.302], [1.032, 2.891, 14.454], [0.99, 10.152, 14.6], [-1.261, 5.873, 15.035], [3.148, 4.723, 15.25], [0.995, 7.689, 15.633], [-3.683, 6.442, 15.939], [-1.361, 3.383, 16.128], [-1.411, 8.34, 16.561], [0.896, 5.155, 16.612], [0.848, 10.119, 17.293], [3.133, 7.024, 17.24], [-1.489, 5.788, 17.798], [0.786, 2.686, 17.738], [3.007, 4.506, 18.31], [0.734, 7.554, 18.354], [-3.857, 6.322, 18.929], [-1.57, 3.252, 18.948], [-1.653, 8.126, 19.481], [0.654, 5.025, 19.504], [0.567, 9.92, 20.057], [2.873, 6.847, 20.061], [0.589, 2.545, 20.793], [-1.716, 5.609, 20.623], [2.794, 4.356, 21.275], [0.538, 7.411, 21.197]]}}], "notes_on_the_results": {"notes": ["in cells 1 and 2 one or more of the contact's atoms have at least four O neighbours, as in their oxide, which the mixed layer's thickness can miss; the barrier is that of this reacted interface", "in cells 1, 2, 3 and 4 the two interfaces together hold much more O than the semiconductor's formula gives, as the search could add and remove atoms; a real contact with less O to draw on could have another barrier", "at electron barriers under 0.31 eV the Fermi level is inside r²SCAN's own conduction band, whose electrons may hold the barrier up", "in 2 of its 4 cells the two crystals have mixed, so the interface isn't abrupt: the barrier there is that of the mixed layer found, and not of the contact's own crystal and face, and the interface energy includes the heat of that reaction, as far as this thin cell and short search let it go", "the search could add or remove atoms at the chemical potentials given, as if from a reservoir, and the interface energy includes what that gained; had the two crystals been their only source, with pure elements left over, the same cells would give 0.67 J/m², or less if those elements reacted in turn", "the valence edge is the highest level on the k-mesh, without spin–orbit coupling, so the gap and the hole barrier may be a little over this method's converged values"]}, "run_times": ["structure search with the learned potential PET-MAD, 5 runs (172 to 231 atoms): 587 to 1,356 s each on 16 vCPUs (AMD EPYC, Intel Xeon).", "r²SCAN relaxation, 4 runs (173 to 231 atoms): 199 to 726 s each on 16 vCPUs (AMD EPYC, Intel Xeon).", "r²SCAN single point (173 atoms): 657 s on 16 vCPUs (AMD EPYC).", "r²SCAN single point, 3 runs (174 to 231 atoms): 160 to 332 s each on 16 vCPUs (AMD EPYC, Intel Xeon)."]}